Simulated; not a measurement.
{"material": "amorphous Hf₅₆Nb₂₂La₁₆Y₆ oxide", "family": "amorphous high-κ oxides", "design": {"base": "Hf", "second": "Nb", "second_percent": 22, "third": "La", "third_percent": 16, "fourth": "Y", "fourth_percent": 6, "nitrogen": 0}, "nominal_atomic_percent": {"Hf": 18.67, "La": 5.33, "Nb": 7.33, "O": 66.67, "Y": 2.0}, "method": "One cell of this glass, which learned potentials quenched from the melt and DFT then relaxed. One cell's values scatter about the glass's. Springs kept the hot anions from pairing. So fast a quench leaves more disorder than a real glass has, and the composition may really crystallise or unmix. VASP then calculated the cells in r²SCAN+rVV10 at one k-point, without spin. A cell counts as relaxed if no force is over 0.15 eV/Å. A learned potential proposes how the ions follow a strain or a field, and directions in which it slides are pinned. That can leave one cell's modulus a fifth too high. The moduli are Voigt's averages, an upper bound. Neighbours are counted within 1.32 times the cation's usual distance to its three nearest anions, and their means are over the cations. The mean bond length averages each kind of bond's median. The formation energy is from the elements' crystals and molecules, whose runs had their own cutoff and k-meshes, with no correction. The electrons' responses are plain r²SCAN's. The spectrum is of independent electrons on a finer mesh, with the empty bands raised by HSE06's shift. Tauc's line is fitted where α is 30,000 to 200,000 per cm, and no gap is given where it ends well below the cells' lowest transitions. The index is at 633 nm, from ε∞ in a finite field, with that spectrum's dispersion.", "check_against_measurements": {"summary": "Against measurements on dense films and bulk glasses of oxides and oxynitrides, this method's mean error, and its root-mean-square error in a change, were: density 1% low and 5% (45 cases); Young's modulus 18% low and 21% (29 cases); index 1% high and 3% (34 cases); dielectric constant κ 3% low and 37% (76 cases); Tauc gap 13% low and 23% (31 cases, and 1 with no value). Over amorphous materials of all sorts, they were 1% high and 2% for 50 bond lengths, and 1% high and 13% for 53 coordination numbers. No formation energy or thermal conductivity was compared.", "properties": {"density": {"bar": "met", "least_change_taken_as_resolved": "12%"}, "Young's modulus": {"bar": "missed, with an error in a change of 21% (23% among films), against a bar of 11% and 64% for predicting no change", "least_change_taken_as_resolved": "26%"}, "refractive index": {"bar": "missed, with an error in a change of 4.1% among films, against a bar of 3.5% and 19% for predicting no change", "least_change_taken_as_resolved": "7%"}, "dielectric constant κ": {"bar": "missed, with an error in a change of 37% (45% among films), against a bar of 15% and 90% for predicting no change", "least_change_taken_as_resolved": "57%"}, "Tauc gap": {"bar": "missed, with an error in a change of 23%, against a bar of 9% and 39% for predicting no change", "least_change_taken_as_resolved": "26%"}, "mean bond length": {"bar": "missed, with an error in a change of 2.7% among films, against a bar of 2% and 22% for predicting no change", "least_change_taken_as_resolved": "4%"}, "mean coordination number": {"bar": "missed, with an error in a change of 13% (15% among films), against a bar of 10% and 69% for predicting no change", "least_change_taken_as_resolved": "17%"}}}, "atoms_in_the_cell": {"Hf": 18, "La": 6, "Nb": 8, "O": 68, "Y": 2}, "density_g_per_cm3": 7.054, "youngs_modulus_gpa": 101.131, "mean_coordination": 6.353, "mean_bond_length_angstrom": 2.173, "formation_energy_ev_per_atom": -3.531, "static_dielectric_constant": 17.926, "refractive_index": 2.054, "tauc_gap_ev": 4.821, "bulk_modulus_gpa": 97.731, "shear_modulus_gpa": 38.09, "electronic_dielectric_constant": 4.081, "hse06_gap_between_levels_at_gamma_ev": 4.711, "failures": [], "structure_from_the_learned_potential": {"cubic_cell_side_angstrom": 11.278, "positions_angstrom": {"Hf": [[10.487, 0.825, 5.176], [7.203, 2.696, 3.688], [10.56, 2.349, 1.853], [1.891, 6.384, 9.547], [4.379, 9.586, 8.028], [7.67, 4.535, 0.905], [7.242, 7.973, 7.584], [8.094, 10.901, 8.116], [9.434, 7.359, 1.491], [7.098, 11.275, 4.95], [8.881, 1.569, 10.647], [3.873, 10.016, 2.688], [7.265, 10.508, 1.755], [1.337, 5.463, 1.405], [0.001, 6.074, 6.793], [0.953, 9.192, 6.788], [5.685, 8.383, 4.755], [10.548, 9.163, 9.551]], "La": [[4.679, 5.983, 1.993], [5.662, 4.772, 9.292], [0.289, 10.407, 1.914], [2.861, 0.552, 5.471], [5.28, 0.876, 10.553], [8.654, 3.133, 6.889]], "Nb": [[9.12, 8.738, 4.795], [2.795, 2.286, 2.067], [7.491, 5.905, 3.972], [1.058, 7.529, 3.831], [0.802, 4.036, 4.528], [3.644, 8.601, 11.02], [5.335, 2.032, 7.107], [0.054, 1.054, 8.44]], "O": [[8.614, 3.073, 2.115], [7.342, 0.642, 0.369], [3.673, 2.573, 6.393], [2.267, 2.914, 3.941], [4.594, 2.547, 8.867], [4.501, 8.18, 3.171], [5.003, 10.381, 4.607], [2.947, 0.491, 3.118], [1.409, 7.494, 5.754], [9.909, 0.611, 1.002], [4.484, 0.237, 7.457], [11.164, 5.776, 4.704], [11.193, 1.006, 3.311], [6.458, 3.554, 7.321], [1.54, 4.599, 6.171], [10.786, 8.615, 0.103], [9.034, 7.134, 3.621], [2.018, 9.061, 3.431], [7.425, 1.132, 9.215], [8.856, 8.86, 8.627], [4.164, 10.186, 9.987], [2.937, 4.183, 1.542], [10.02, 2.451, 8.814], [10.231, 8.178, 6.211], [2.598, 6.872, 0.216], [6.419, 4.32, 2.797], [8.521, 9.071, 1.296], [6.987, 6.428, 8.632], [0.592, 10.607, 5.497], [9.785, 11.175, 9.624], [2.675, 9.659, 1.007], [0.754, 5.053, 8.434], [6.413, 9.653, 8.536], [1.31, 1.708, 1.192], [5.833, 4.884, 0.278], [9.194, 10.643, 4.435], [7.554, 6.332, 2.027], [9.683, 0.494, 7.074], [7.944, 3.521, 10.434], [1.402, 1.877, 9.329], [0.278, 4.091, 2.516], [3.305, 5.136, 9.024], [2.274, 6.232, 3.169], [9.13, 5.846, 0.161], [7.794, 9.707, 6.261], [5.699, 6.325, 4.262], [8.531, 1.703, 4.929], [0.587, 5.467, 10.867], [8.051, 4.339, 4.802], [10.737, 2.963, 5.14], [5.343, 10.333, 1.371], [10.734, 8.828, 3.58], [10.345, 2.986, 11.278], [3.182, 8.036, 9.165], [7.586, 7.326, 5.546], [5.835, 1.917, 4.978], [4.306, 1.851, 1.136], [0.845, 1.549, 6.797], [7.201, 9.325, 3.753], [0.423, 7.667, 8.427], [5.106, 7.779, 0.314], [0.076, 6.897, 2.122], [9.643, 5.211, 7.463], [2.829, 9.691, 6.712], [5.287, 8.2, 6.754], [7.094, 0.745, 3.038], [0.61, 10.344, 8.501], [6.939, 0.782, 6.833]], "Y": [[2.38, 3.404, 8.002], [10.136, 4.596, 9.796]]}}, "structure_relaxed_by_dft": {"cubic_cell_side_angstrom": 11.254, "positions_angstrom": {"Hf": [[10.454, 0.823, 5.157], [7.193, 2.677, 3.665], [10.55, 2.348, 1.84], [1.898, 6.38, 9.537], [4.367, 9.56, 8.014], [7.653, 4.522, 0.905], [7.238, 7.964, 7.565], [8.079, 10.883, 8.102], [9.413, 7.35, 1.488], [7.065, 11.247, 4.931], [8.865, 1.567, 10.625], [3.839, 9.984, 2.701], [7.206, 10.457, 1.741], [1.341, 5.465, 1.399], [0.022, 6.055, 6.789], [0.946, 9.17, 6.785], [5.655, 8.354, 4.748], [10.52, 9.152, 9.541]], "La": [[4.679, 5.979, 1.979], [5.66, 4.764, 9.266], [0.317, 10.392, 1.911], [2.847, 0.545, 5.461], [5.271, 0.881, 10.52], [8.641, 3.105, 6.883]], "Nb": [[9.092, 8.716, 4.777], [2.788, 2.28, 2.062], [7.464, 5.882, 3.96], [1.04, 7.5, 3.838], [0.802, 4.025, 4.523], [3.666, 8.597, 11.016], [5.333, 2.025, 7.072], [0.064, 1.051, 8.425]], "O": [[8.586, 3.036, 2.09], [7.328, 0.615, 0.36], [3.667, 2.575, 6.37], [2.254, 2.904, 3.943], [4.586, 2.543, 8.844], [4.493, 8.151, 3.146], [4.97, 10.349, 4.596], [2.909, 0.485, 3.11], [1.421, 7.47, 5.768], [9.908, 0.611, 0.979], [4.495, 0.236, 7.442], [11.146, 5.781, 4.687], [11.168, 1.009, 3.298], [6.439, 3.558, 7.291], [1.541, 4.595, 6.159], [10.756, 8.607, 0.123], [9.011, 7.106, 3.605], [2.023, 9.041, 3.475], [7.407, 1.156, 9.187], [8.851, 8.849, 8.581], [4.141, 10.178, 9.965], [2.931, 4.176, 1.547], [10.007, 2.45, 8.802], [10.207, 8.149, 6.185], [2.61, 6.866, 0.233], [6.402, 4.308, 2.786], [8.469, 9.039, 1.273], [7.011, 6.421, 8.627], [0.577, 10.585, 5.493], [9.756, 11.152, 9.596], [2.637, 9.617, 1.022], [0.772, 5.041, 8.424], [6.404, 9.649, 8.526], [1.311, 1.703, 1.165], [5.819, 4.857, 0.269], [9.166, 10.622, 4.406], [7.513, 6.323, 2.018], [9.668, 0.514, 7.058], [7.927, 3.522, 10.402], [1.407, 1.864, 9.332], [0.274, 4.088, 2.509], [3.315, 5.133, 9.014], [2.275, 6.229, 3.167], [9.118, 5.825, 0.179], [7.784, 9.697, 6.244], [5.679, 6.302, 4.275], [8.506, 1.692, 4.906], [0.584, 5.474, 10.844], [8.027, 4.315, 4.786], [10.7, 2.96, 5.145], [5.28, 10.291, 1.339], [10.702, 8.806, 3.551], [10.324, 2.993, 11.252], [3.18, 8.032, 9.157], [7.562, 7.325, 5.525], [5.805, 1.886, 4.956], [4.31, 1.84, 1.154], [0.859, 1.564, 6.788], [7.173, 9.301, 3.739], [0.418, 7.657, 8.417], [5.135, 7.746, 0.295], [0.077, 6.88, 2.12], [9.632, 5.193, 7.445], [2.819, 9.675, 6.708], [5.28, 8.183, 6.749], [7.072, 0.726, 3.018], [0.611, 10.325, 8.497], [6.949, 0.801, 6.811]], "Y": [[2.387, 3.396, 7.994], [10.112, 4.6, 9.771]]}}, "run_times": ["melt and quench on the learned potential PET-MAD-S 1.6 (with VASP's single points, to correct its pressure), 6 runs (99 to 102 atoms): 6,703 to 15,864 s each on 4 vCPUs (AMD EPYC).", "r²SCAN+rVV10 relaxation in VASP, 6 runs (99 to 102 atoms): 354 to 2,585 s each on 16 vCPUs (AMD EPYC, Intel Xeon).", "r²SCAN response to a field in VASP, 4 runs (99 to 102 atoms): 3,583 to 4,807 s each on 16 vCPUs (AMD EPYC).", "r²SCAN+rVV10 force constants in VASP, 4 runs (99 to 102 atoms): 1,069 to 1,288 s each on 16 vCPUs (AMD EPYC, Intel Xeon).", "r²SCAN+rVV10 elastic constants in VASP, 6 runs (99 to 102 atoms): 1,744 to 3,958 s each on 16 vCPUs (AMD EPYC, Intel Xeon).", "HSE06 levels in VASP, 4 runs (99 to 102 atoms): 349 to 1,084 s each on 16 vCPUs (AMD EPYC, Intel Xeon).", "r²SCAN optical spectrum in VASP, 4 runs (99 to 102 atoms): 663 to 1,616 s each on 16 vCPUs (AMD EPYC, Intel Xeon).", "r²SCAN response to a field in VASP (again, by damped steps, as the Born charges had missed their sum rule) (99 atoms): 5,552 s on 16 vCPUs (AMD EPYC)."]}